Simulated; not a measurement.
{"formula": "WMoNi14", "space_group": "P4/mmm", "property": "magnetic ground state among collinear orders", "method": {"name": "r²SCAN", "program": "dft", "known_error": "On metals of V to Ni other than oxides and halides in our tests, it told rightly whether a magnet has a net moment or is an antiferromagnet in 82 of 96, made strong magnets' net moments 14% too large on average, and gave moments to 13 of 22 that have no magnetic order. Its competing phases and elements may have used any of our builds. Put on one zero, their energies agreed within 0.13 meV per atom in nine of ten, but about one magnetic run in fifty ended in another state."}, "notes": ["The moments are spins alone, and a site's is that within a sphere whose radius is about 0.4 of its atom's shortest bond.", "A label such as Ni1 counts that element's sites, in the structure's order.", "The values with spin–orbit coupling rest on a further run, with no atom moved and the spins started along c. All the others leave it out.", "Moments that are too large can reverse the polarisation's sign, as they do in iron.", "In our tests r²SCAN made most magnetic metals' net moments too large, a few by over half. A weak moment can be several times too large, and even a large one may not be real."], "caution": "Some of these results are doubtful; see the notes after them.", "structure": {"cell": {"a": 5.039, "c": 6.96}, "sites": [["W", "1a", 0, 0, 0], ["Mo", "1c", 0.5, 0.5, 0], ["Ni", "1b", 0, 0, 0.5], ["Ni", "1d", 0.5, 0.5, 0.5], ["Ni", "2e", 0, 0.5, 0.5], ["Ni", "2f", 0, 0.5, 0], ["Ni", "8r", 0.2499, 0.2499, 0.2532]], "relaxed_in": "r²SCAN", "starting_structure": "a calculated one from the Alexandria database"}, "values": {"magnetic_order": "ferromagnetic", "kind_of_order_is_decided_in_this_method": false, "net_moment_μB_per_formula_unit": 3.19, "magnetisation_T": 0.21, "site_moments_μB": {"W": -0.06, "Mo": -0.05, "Ni1": 0.72, "Ni2": 0.75, "Ni3": 0.55, "Ni5": 0.14}, "spin_polarisation_at_fermi_level_percent": -69, "with_spin_orbit": {"sizes_of_spin_moments_μB": {"Ni": {"from": 0.01, "to": 0.74}}, "net_spin_moment_μB_per_formula_unit": 3.17}, "without_it_on_the_same_k_points": {"sizes_of_spin_moments_μB": {"Ni": {"from": 0.01, "to": 0.75}}, "net_spin_moment_μB_per_formula_unit": 3.18}, "list_of_orders": [{"order": "parallel spins", "energy_meV_per_magnetic_atom": 0}, {"order": "spins opposed in none of the Ni1–Ni3 pairs at 2.52 Å, none of the Ni1–Ni2 pairs at 3.56 Å and all of the Ni1–Ni1 pairs at 6.96 Å", "energy_meV_per_magnetic_atom": 0.4}, {"order": "spins opposed in 1/4 of the Ni1–Ni3 pairs at 2.52 Å, half of the Ni1–Ni2 pairs at 3.56 Å and all of the Ni1–Ni1 pairs at 6.96 Å", "energy_meV_per_magnetic_atom": 4.6}]}, "ground_state": {"method": "r²SCAN", "program": "dft", "energy_above_hull_meV_per_atom": 43}, "notes_on_the_results": {"notes": ["By their coarse meshes of k-points, the list's energies can be several meV off.", "The polarisation is averaged over about 0.1 eV, and is negative since it favours the minority spin.", "The magnetic order is undecided, since the lowest states are too close to rank with confidence. One of them has opposed spins and no net moment, and the values are for another.", "This is the lowest state found from 14 collinear starts. The list's distances and energies, per magnetic atom, are from rougher runs with fewer k-points, on the structure relaxed from parallel spins. With the two compared states relaxed and with the full k-points, the best other state lies 0.1 meV per magnetic atom higher. The list leaves out further states, from +5.2 up. The atoms that count as magnetic here are 2/7 of the Ni."]}}